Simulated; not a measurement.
{"formula": "Y6TeO12", "space_group": "R-3", "property": "point defect", "of": {"defect": "Te vacancy"}, "method": {"name": "r²SCAN supercell at one k-point, searched from several starting structures in PBEsol, corrected for its size, and set against HSE06's band edges", "program": "VASP 6.6.1, with our DFT code for the band edges and the permittivity, and pydefect 0.10.1 for the correction", "known_error": "This sort of defect wasn't checked systematically, but donors' levels deeper than 0.1 eV were 0.4 eV from measured ones on average, and anion vacancies' 0.6 eV; formation energies were 0.5 eV off for Schottky and Frenkel pairs, nearly all in halides, and a like calculation of neutral oxygen vacancies was 0.8 eV off."}, "notes": ["Charges from +4 to −6 were calculated, in a supercell of 76 atoms whose images lie 9.8 Å apart. There, at one mean-value k-point, away from Γ, VASP relaxed 81 defect structures with PBEsol, and then, with r²SCAN, the best at each charge that the defect held. A relaxation stops, often at its first step in the second functional, once it is predicted to gain under 4 meV more in the first or 8 meV in the second, and that gain is counted. One that runs out of steps may have up to 50 meV left. The size correction (after Kumagai and Oba) uses a static permittivity of 13.5 to 14.3 by axis.", "Only the nearest neighbours are listed, so longer bonds may be left out.", "The remaining notes are on the crystal's structure and ground state.", "The gap in r²SCAN is typically 20 to 30% too narrow, by our tests."], "caution": "Some of these results are doubtful; see the notes after them.", "values": {"stable_charges": null, "transition_levels": null, "formation_energy_with_fermi_level_at_valence_band_top_eV": null, "formation_energy_with_fermi_level_in_mid_gap_eV": null}, "structure": {"cell": {"a": 9.784, "c": 9.333}, "sites": [["Y", "18f", 0.0415, 0.2532, 0.6441], ["Te", "3a", 0, 0, 0], ["O", "18f", 0.0318, 0.2241, 0.4011], ["O", "18f", 0.0408, 0.185, 0.8888]], "relaxed_in": "r²SCAN", "starting_structure": "a calculated one from the Materials Project"}, "ground_state": {"method": "r²SCAN", "program": "our DFT code", "energy_above_hull_meV_per_atom": 0, "magnetic_order": "none"}, "notes_on_the_results": {"notes": ["The band edges are HSE06's, by our DFT code, 4.7 eV apart. Aligned by the mean electrostatic potential, HSE06's valence-band top lies 0.77 eV below r²SCAN's, and its conduction-band bottom 0.33 eV above r²SCAN's, whose gap is 3.64 eV with the supercell's settings. These values leave out spin–orbit coupling, which hardly changes the ground state's gap. Unless it is said below, a deep level stays put while those edges move, so its depth changes by that edge's shift.", "The defect's levels aren't settled, since at a charge of 0 and −6 a run didn't finish or didn't settle.", "The study goes on without counting those runs of the defect, so none of the numbers below is settled. That leaves no calculated state at a charge of −6, though one there may be stable. It may lie far lower, so any formation energy below may be far too high, and any charge beyond those that were calculated is a guess. As the Fermi level rises through the gap, the defect's charge goes from +4 to +3, then +2, then +1, then −1, then −2, then −3, then −5. (+4/+3) lies 0.06 eV above the valence-band top and 4.69 eV below the conduction-band bottom. (+3/+2) lies 0.95 eV above the valence-band top and 3.80 eV below the conduction-band bottom. (+2/+1) lies 1.55 eV above the valence-band top and 3.20 eV below the conduction-band bottom. (+1/−1) lies 1.79 eV above the valence-band top and 2.96 eV below the conduction-band bottom. It takes more than one electron at once (negative U), and there the charge 0 lies 0.40 eV higher. (−1/−2) lies 2.19 eV above the valence-band top and 2.56 eV below the conduction-band bottom. (−2/−3) lies 2.45 eV above the valence-band top and 2.30 eV below the conduction-band bottom. (−3/−5) lies 3.00 eV above the valence-band top and 1.75 eV below the conduction-band bottom. It takes more than one electron at once, but there the charge −4 lies 0.01 eV higher, so near that a negative U isn't shown.", "At a charge of −5, with one unpaired electron and 76% of the atoms' spin on four O, its 6 nearest O (at first 1.95 Å away) move about 0.45 Å outwards. At a charge of −3, with one unpaired electron and 90% of the atoms' spin on two O, one O atom nearby moves 1.0 Å, and then has 1 O at 1.35 Å, while 5 other O atoms move 0.5 to 0.9 Å. At a charge of −2, one O atom nearby moves 1.6 Å, and then has 2 O at 1.46 to 1.49 Å. At a charge of −1, with one unpaired electron and 75% of the atoms' spin on two O, one O atom nearby moves 2.5 Å, into the empty site, and then has 2 O at 1.42 Å. At a charge of +1, with one unpaired electron and 75% of the atoms' spin on two O, one O atom nearby moves 1.3 Å, and then has 2 O at 1.44 to 1.47 Å, while one other O atom moves 1.1 Å, and 5 atoms have between them formed 3 O–O bonds of 1.39 to 1.47 Å.", "Formation energy, not settled: 7.94 eV with the Fermi level in mid-gap (4.37 eV at the valence-band top and −2.62 eV at the conduction-band bottom), under the conditions of growth that favour the defect most, with a chemical potential, counted from the element at 0 K, of −3.25 eV for Te, in equilibrium with O₂ gas at 1000 K and 1 bar and solid Y₂O₃ from the Materials Project. Under the conditions that favour it least, it costs 3.25 eV more. Where the energy is below zero, the defect would form until it had moved the Fermi level.", "At a charge of −3 the defect can capture a hole from the valence-band top, which frees 2.45 eV. Its luminescence isn't settled, since its levels aren't, so these numbers are only for information. The atoms then move, by 7.4 amu^½ Å in mass-weighted distance, and give 1.48 eV to phonons, so the emission peaks at 0.97 eV. Of that relaxation, 0.28 eV is the correction for the cell's size, mostly for the ions' polarisation beyond it. The motion and its forces are only those within the cell. By the forces that set off that motion, the phonons' mean energy is 21 meV, and so the Huang–Rhys factor is 71. That makes the band 0.41 eV wide at half its height in the cold, and 0.67 eV at 300 K. The two states' parabolas cross 0.16 eV up, which is the classical barrier to capture without light. Any error in HSE06's gap passes into these energies.", "At a charge of +4, 0, −2, −4 and −6 at least one starting structure didn't settle, or rearranged the whole cell, and is left out. At a charge of −4 or above, the vacancy's holes can bond the anions around it in many ways. So further starting structures brought those anions together, or moved one towards the empty site. The most promising new structures, if any, were also relaxed in r²SCAN, and count where it finds them clearly lower. A still lower one isn't ruled out. That near the valence-band top, and at so high a charge, (+4/+3) may not lie in the gap at all, given the error of the correction for the cell's size. At a charge of −5 the correction for the cell's size is 4.9 eV. It takes the charge as a point, and hasn't been tested here at so high a charge, so what rests on that state is less sure than usual."]}, "run_times": {"this_property": ["Our DFT code, r²SCAN single point (19 atoms, 54 k-points): 10 s on 4 vCPUs (AMD EPYC).", "Our DFT code, HSE06 single point with band energies (19 atoms, 3×3×3 k-mesh, bands at 1 k-point): 40 s on 16 vCPUs (AMD EPYC).", "Our DFT code, r²SCAN single point with band energies (19 atoms, 100 k-points, bands at 4 k-points): 16 s on 4 vCPUs (AMD EPYC).", "Our DFT code, r²SCAN DFPT Γ-point phonons, permittivity and Born charges with their ground state (19 atoms, 54 k-points, further k-points of its own for the field's response): 41 s on 16 vCPUs (AMD EPYC).", "pydefect, finite-size charge corrections, 90 runs: 2 to 5 s each on 4 vCPUs, summing to 3.7 min.", "Its runs, timed or not, include those on the perfect crystal, and any on an element, but not those behind its hull of competing phases."]}}